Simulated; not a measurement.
{"formula": "Th4NpS10", "space_group": "I4/m", "property": "relaxed structure and formation energy", "method": {"name": "r²SCAN", "program": "dft", "known_error": "On compounds of Pa to Cm in our tests, with or without rVV10, it missed over 50 measured formation enthalpies by 0.07 to 0.08 eV per atom and 147 volumes by 2.2% on average."}, "notes": ["A learned potential took the relaxation's first steps, and DFT finished it. No distortion of lower symmetry was looked for, except any that an order of spins or orbitals brings, so the crystal may be unstable against one.", "The values with spin–orbit coupling rest on a further run, with no atom moved and the spins started along c. All the others leave it out. With Pa to Cm we haven't tested the coupling's effect on the formation energy against measurement, and it can differ much between functionals and between programs.", "The hull is built from a list of measured and predicted phases of these elements, in the same method. Most of those were relaxed by a learned potential and then loosely by DFT, which in a few left the potential's cell as it was.", "In our tests the cohesive energies of Th to Cm missed by up to 1 eV per atom.", "A label such as S1 counts that element's sites, in the structure's order.", "The formation energy is relative to fcc Th, α-Np and orthorhombic S₈.", "Our list of phases has no other structure of this formula, so none was compared.", "A partly filled 5f shell has several states in r²SCAN, and a calculation can end in one that is up to 0.1 eV per atom above the lowest, with another gap and another ranking of the magnetic orders.", "The moments on neptunium are the spins alone, without the orbital moment, which opposes the spin and is usually as large or larger. The real moments on neptunium, and their order, may be quite different, or they may vanish.", "Thorium and neptunium have no stable isotopes, so this crystal is radioactive.", "With spin–orbit coupling a gap in r²SCAN is usually too narrow, so it needn't be nearer the real one than the gap without.", "r²SCAN can choose the wrong magnetic order, or give one to a crystal that really has none."], "structure": {"cell": {"a": 10.505, "c": 6.647}, "sites": [["Th", "8h", 0.201, 0.3999, 0], ["Np", "2a", 0, 0, 0], ["S", "4d", 0, 0.5, 0.25], ["S", "16i", 0.0991, 0.1969, 0.246]], "relaxed_in": "r²SCAN", "before_relaxation": {"source": "a calculated one from the Alexandria database", "space_group": "I4/m", "cell": {"a": 10.496, "c": 6.645}, "sites": [["Th", "8h", 0.201, 0.3998, 0], ["Np", "2a", 0, 0, 0], ["S", "4d", 0, 0.5, 0.25], ["S", "16i", 0.0991, 0.1968, 0.2461]]}}, "values": {"formation_energy_eV_per_atom": -2.22, "energy_above_hull_meV_per_atom": 9, "cohesive_energy_eV_per_atom": 6.06, "band_gap_eV": 1.36, "gap_is_direct": false, "least_direct_gap_eV": 1.4, "density_g_per_cm3": 6.73, "volume_Å3_per_atom": 24.45, "magnetic_order": "antiferromagnetic", "kind_of_order_is_decided_in_this_method": true, "net_moment_μB_per_formula_unit": 0.0, "formation_energy_with_spin_orbit_eV_per_atom": -2.211, "band_gap_with_spin_orbit_eV": 1.25, "dimensions_of_bonding": 3, "is_polar": false, "nearest_neighbours_Å": {"Np–S": 2.84, "Th–S": 2.88}, "neighbours": {"Th": "8 S (2 at 2.88 and 6 at 2.89 Å) [ThS₈ cube]", "Np": "8 S at 2.84 Å [NpS₈ cube]", "S1": "4 Th at 2.89 Å", "S2": "1 Np at 2.84 Å and 3 Th (1 at 2.88 and 2 at 2.89 Å)"}, "lowest_mixture_of_other_formulas": [{"formula": "ThS2", "space_group": "Fm-3m", "share_of_atoms": 0.8, "formation_energy_eV_per_atom": -2.315, "structure_is_from": "Alexandria"}, {"formula": "Np3S5", "space_group": "Pnma", "share_of_atoms": 0.133, "formation_energy_eV_per_atom": -2.105, "structure_is_from": "the Materials Project"}, {"formula": "NpS3", "space_group": "P2_1/m", "share_of_atoms": 0.067, "formation_energy_eV_per_atom": -1.451, "structure_is_by_analogy": true}], "energy_above_that_mixture_meV_per_atom": 9}, "notes_on_the_results": {"notes": ["Through its 8 S, Th shares edges with 9 Th and 3 Np. Through its 8 S, Np shares edges with 12 Th.", "The ThS₂ in the mixture lies 13 meV per atom below a measured form, which is in space group Pnma (COD 7222862).", "Its gap is called direct or indirect in the zone of the magnetic cell, which is twice as large as the crystal's primitive cell and folds its bands. r²SCAN puts the filled 5f levels of neptunium too high and the empty ones too low, so the real gap may be much wider than r²SCAN's."]}, "run_times": {"relaxation_and_ground_state": ["The learned potential PET-OMat, first guess at the structure, which DFT may not use (15 atoms): 8 s on 4 vCPUs (AMD EPYC).", "r²SCAN single point, 4 runs: from 18 s (15 atoms, 32 k-points, light settings) to 2.4 min (30 atoms, 16 k-points, spin-polarised, light settings) on 4 vCPUs (Intel Xeon), summing to 4.1 min.", "r²SCAN single point, 6 runs: from 24 s (15 atoms, 32 k-points, light settings) to 3.4 min (30 atoms, 96 k-points, spin-polarised) on 16 vCPUs (Intel Xeon), summing to 6.0 min.", "r²SCAN relaxation (15 atoms, 32 k-points, spin-polarised, 6 steps): 78 s on 16 vCPUs (Intel Xeon).", "r²SCAN single point with band energies, 4 runs (30 atoms, spin-polarised): from 73 s (12 k-points, bands at 13 k-points) to 3.8 min (96 k-points, bands at 67 k-points) on 16 vCPUs (Intel Xeon), summing to 11 min.", "r²SCAN+SOC single point with band energies, 2 runs (30 atoms, 12 k-points): 7.4 min (bands at 13 k-points) and 2.1 h (with a search for the band edges over many further k-points) on 16 vCPUs.", "Together these used 41 vCPU-hours."]}}